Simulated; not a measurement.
{"formula": "C5H4ClIN4O", "space_group": "P2_1/c", "property": "orbital make-up of the electronic states", "method": {"name": "r²SCAN+rVV10, with Löwdin's projections of the states", "program": "our DFT code", "known_error": "In our tests on 61 crystals, our DFT code and VASP agreed within 0.05 eV on a centre and 1 point on a share nine times in ten, but another choice of orbitals often changes a share by 10 to 60% of itself, and typically moves a centre by 0.1 eV, or by 0.3 for an early metal's d and 0.7 for a metal's p."}, "notes": ["Our DFT code projects the states on free atoms' orbitals, made orthogonal by Löwdin's method, and our own script averages over energy, so counts and shares are approximate.", "A shell's centre is the mean energy of the middle 80% of its filled states, over all its element's atoms, and its marks are the means around their 10% and 90% points. Its count includes its share of the bonds, so a formally empty shell has one too.", "Energies are from the valence-band top, and states are counted down to −12 eV. A shell may have gaps between its marks, so its centre is a mean and needn't be a level. Weight in a distant band can pull a mark far out, and the centre too.", "The shares of the highest filled and the lowest empty state are means over any states that are degenerate with them. Those within 0.3 eV can differ, since a flatter band nearby can outweigh that state.", "The rest of the states lies in shells that aren't named, such as most elements' outer s, or in no orbital, as between the atoms.", "These states are calculated without spin–orbit coupling, which would split I 5p.", "The remaining notes are on the crystal's structure and ground state.", "In a crystal of molecules, the gap in r²SCAN+rVV10 was typically 35 to 45% narrower than by G₀W₀ in our tests.", "With spin–orbit coupling a gap in r²SCAN+rVV10 is usually too narrow, so it needn't be nearer the real one than the gap without."], "caution": "Some of these results are doubtful; see the notes after them.", "structure": {"cell": {"a": 7.02, "b": 16.593, "c": 7.518, "beta": 116.12}, "sites": [["C", "4e", 0.1947, 0.1452, 0.351], ["C", "4e", 0.2237, 0.021, 0.2705], ["C", "4e", 0.2353, 0.0256, 0.4623], ["C", "4e", 0.2626, 0.6112, 0.7906], ["C", "4e", 0.2668, 0.5473, 0.0613], ["H", "4e", 0.195, 0.1177, 0.0713], ["H", "4e", 0.1771, 0.2101, 0.3364], ["H", "4e", 0.2212, 0.1379, 0.7473], ["H", "4e", 0.3957, 0.1691, 0.9427], ["O", "4e", 0.2446, 0.1589, 0.8783], ["N", "4e", 0.1993, 0.0983, 0.2039], ["N", "4e", 0.2156, 0.1041, 0.5089], ["N", "4e", 0.2365, 0.5462, 0.68], ["N", "4e", 0.2799, 0.6154, 0.9748], ["I", "4e", 0.2771, 0.7224, 0.6607], ["Cl", "4e", 0.292, 0.551, 0.2988]], "relaxed_in": "r²SCAN+rVV10", "starting_structure": "a measured one from the Crystallography Open Database"}, "values": {"filled_shells": {"C 2p": {"electrons_per_atom": 2.3, "centre_eV": -5.89, "lower_mark_eV": -10.6, "upper_mark_eV": -1.3}, "H 1s": {"electrons_per_atom": 0.5, "centre_eV": -7.4, "lower_mark_eV": -10.8, "upper_mark_eV": -4.8}, "O 2p": {"electrons_per_atom": 5.0, "centre_eV": -4.15, "lower_mark_eV": -7.6, "upper_mark_eV": -1.8}, "N 2p": {"electrons_per_atom": 3.6, "centre_eV": -4.73, "lower_mark_eV": -10.4, "upper_mark_eV": -1.2}, "I 5p": {"electrons_per_atom": 4.8, "centre_eV": -1.5, "lower_mark_eV": -4.5, "upper_mark_eV": -0.3}, "Cl 3p": {"electrons_per_atom": 5.0, "centre_eV": -3.41, "lower_mark_eV": -6.9, "upper_mark_eV": -1.6}}, "shares_within_0.3_eV_of_the_valence_band_top_percent": {"I 5p": 85, "N 2p": 7, "C 2p": 3, "Cl 3p": 1, "the rest": 3}, "shares_within_0.3_eV_of_the_conduction_band_bottom_percent": {"C 2p": 59, "N 2p": 30, "Cl 3p": 4, "I 5p": 1, "the rest": 5}, "shares_of_the_highest_filled_state_percent": {"I 5p": 88, "N 2p": 6, "C 2p": 2, "the rest": 3}, "shares_of_the_lowest_empty_state_percent": {"C 2p": 60, "N 2p": 29, "Cl 3p": 4, "H 1s": 1, "the rest": 6}}, "ground_state": {"method": "r²SCAN+rVV10", "program": "our DFT code", "energy_above_hull_meV_per_atom": 242, "magnetic_order": "none"}, "notes_on_the_results": {"notes": ["What a shell has below the lowest energy that is counted, as in the 2s bands of N, O and F, is left out, so its count can be short. That limit may run through a band here, so the marks and centres of C 2p, H 1s and N 2p may depend on it.", "The remaining notes are on the crystal's structure and ground state.", "The ground state's band edges weren't searched for again with spin–orbit coupling, so its gap with that may be too wide."]}, "run_times": {"this_property": ["Our DFT code, r²SCAN+rVV10 single point with density of states (64 atoms, 48 k-points, 288-point k-mesh for the density of states): 5.0 min on 16 vCPUs (Intel Xeon)."]}}